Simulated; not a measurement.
{"fragment": "SiClF2", "formula": "SiClF2", "face": "MnP-type RhSi(011)", "about": "Part of a network of reactions for the thermal atomic layer deposition of RhSi on itself. The slab was cut from the crystal at rev-vdW-DF2's lattice (a = 5.570, b = 3.107, c = 6.393 Å), and is 7.0 Å thick, with its lowest 50% of atoms held and Si outermost. In rev-vdW-DF2 it had the lowest surface energy of 38 endings of 9 low-index faces that aren't polar, each in its smallest cell, at chemical potentials midway between those of the film's equilibria with its two neighbouring solids. In rev-vdW-DF2's tests of this slab with Cl, CO and an adatom, a finer k-mesh than the energies' moved an energy of adsorption by up to 0.02 eV (1.2%), and more held layers by 0.05 eV (3.8%), where the percentages are of those energies' mean size. The film is taken to be this form of the crystal, though it may grow in another, or be amorphous.", "method": "Plane-wave PAW DFT. rev-vdW-DF2 made the structures and vibrations, from starts that learned potentials proposed, and r²SCAN+rVV10, optB88-vdW and RPBE are single points on those structures. optB88-vdW is close kin to rev-vdW-DF2, so their agreement shows little, and RPBE has no dispersion, so it binds large fragments too weakly. A star marks what is adsorbed. Each fragment is alone in its cell on a clean face, where a film that grows is crowded and rough. Energies are electronic, with no zero-point energy unless they say so. The slab is Rh48Si48, with its lowest 48 atoms held, in a cell of 1.58 nm² by 22.5 Å, with a dipole correction. Its k-mesh is 2×2 shifted for structures and 2×2 shifted for energies, which are extrapolated from a Gaussian smearing of 0.2 eV. Each energy had a search for lower electronic states. rev-vdW-DF2's also tested for a magnet, and the other methods have spin only where it found one. Free molecules and solids were relaxed in rev-vdW-DF2 too, in cells and meshes of their own, and each method has one cutoff for them and the slab. Atoms count as bonded within 1.22 times the sum of their covalent radii plus 0.1 Å, and hollows of different stacking aren't told apart. Wavenumbers are with the slab held still, so by the reduced mass the stretch of a bond to one of its atoms is too low, by up to about half where that atom is much the lighter.", "search": "The learned potential PET-MAD relaxed 112 starts, which were made by docking it at random sites. It then tried 64 changes to the lowest. Another learned potential relaxed 144 more starts. DFT relaxed 5 of the proposed structures.", "known_errors": ["Against 9 binding energies of H, O and small molecules on Ru, Rh and Ir, derived from measurements, the mean absolute error was 0.33 eV (29% of the mean size) in rev-vdW-DF2, 0.49 (43%) in r²SCAN+rVV10, 0.33 (29%) in optB88-vdW and 0.29 (25%) in RPBE. In rev-vdW-DF2, all of them were too strong. RPBE's error is mostly that of NH₃ and two alkanes, which it binds too weakly or not at all. In rev-vdW-DF2, 7 differences between them of over 0.2 eV (0.61 on average) were 25% off, and 100% had the right sign. So rev-vdW-DF2 missed our pass mark (0.2 eV and 25%, with differences under 50% off and 85% right in sign). Trends between faces are barely tested. No measured case had a halogen, a precursor or a large ligand, or was on Mo or a compound.", "A random 75 early fragments were searched again, about three times as hard and from another seed. In rev-vdW-DF2 that found a state over 0.1 eV lower (3% of a mean formation energy) in 6 of them, by at most 0.8 eV. The larger ones among them had had about 50 to 65 starts on PET-MAD, where later ones have 112."], "first_starts_that_became_something_else_on_PET-MAD": {"SiF2* + Cl*": 7, "SiClF* + F*": 4}, "formation_energy_eV": {"reaction": "2 HF(g) + SiH4(g) + HCl(g) → SiClF2* + 3.5 H2(g)", "rev-vdW-DF2": -4.48, "r²SCAN+rVV10": -4.81, "optB88-vdW": -4.59, "RPBE": -3.4, "range": "1.41 eV, 33% of their mean size (0.33 eV without RPBE)", "signs": "agree"}, "in_rev-vdW-DF2": {"bonded": "Si to 2 Rh; Cl to 1 Si", "bonds_to_the_slab_Å": {"Si2–Rh(s)": [2.29, 2.99], "Cl4–Si(s)": [2.37]}, "own_bonds_Å": {"F1–Si2": 1.61, "Si2–F3": 1.61, "Si2–Cl4": 2.27}, "bader_charge_e": -0.12, "bader_charges_e": {"F1": -0.86, "Si2": 2.29, "F3": -0.86, "Cl4": -0.7}, "work_function_eV": {"clean": 4.84, "with_it": 5.01}, "d_band_centre_of_the_bonded_atoms_when_clean_eV": -2.06, "largest_move_of_a_slab_atom_Å": 0.21, "wavenumbers_cm-1": "26 59 69 129 163 188 203 247 338 387 806 845", "structure_Å": "F1 0.00 0.00 2.28; Si2 -0.86 1.17 1.59; F3 -0.58 2.41 2.58; Cl4 -2.85 0.46 2.42; Rh(s) -1.32 1.68 -0.60; Rh(s) 0.72 -0.24 -0.52; Si(s) -3.36 0.51 0.10"}, "doubts": ["Some of these results are doubtful; see the notes after them."], "notes_on_the_results": {"doubts": ["In DFT 4 of its 5 starts didn't stay whole, and the lowest of those became SiF2* + Cl*, so this minimum may be a high and short-lived one, whose energy is no guide to how strongly the face binds it."]}, "run_times": ["a search for a fragment's poses with the learned potential PET-MAD (100 atoms): 391 s on 16 vCPUs (AMD EPYC).", "relaxations with a learned potential, and not DFT (100 atoms): 23 s on one shared H100.", "rev-vdW-DF2 relaxation of a slab, 6 runs (96 to 100 atoms): 34 to 645 s each on 16 vCPUs (AMD EPYC, Intel Xeon).", "rev-vdW-DF2 single point on a slab, with a search for lower electronic states, 3 runs (96 to 100 atoms): 20 to 224 s each on 16 vCPUs (AMD EPYC).", "r²SCAN+rVV10 single point on a slab, with a search for lower electronic states, 2 runs (96 to 100 atoms): 98 to 134 s each on 16 vCPUs (AMD EPYC).", "optB88-vdW single point on a slab, with a search for lower electronic states, 2 runs (96 to 100 atoms): 34 to 152 s each on 16 vCPUs (AMD EPYC, Intel Xeon).", "RPBE single point on a slab, with a search for lower electronic states, 2 runs (96 to 100 atoms): 19 to 25 s each on 16 vCPUs (AMD EPYC).", "rev-vdW-DF2 force constants of an adsorbate by finite differences in the DFT code (100 atoms): 1,131 s on 16 vCPUs (Intel Xeon)."]}